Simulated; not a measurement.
{"formula": "PuSb", "space_group": "Fm-3m", "property": "a calculation that gave no result", "of": {"calculation": "a vacancy", "settings": {"element": "Pu"}}, "method": {"name": "a vacancy, for the crystal as relaxed in r²SCAN+rVV10", "program": "dft"}, "notes": ["The remaining notes are on the crystal's structure and ground state.", "A partly filled 5f shell has several states in r²SCAN, and a calculation can end in one that is up to 0.1 eV per atom above the lowest, with another gap and another ranking of the magnetic orders. In our tests, r²SCAN's volumes for metals with moments on plutonium ran from 6% too small to 10% too large.", "The ground state's moments on plutonium are the spins alone, without the orbital moments that spin–orbit coupling brings. The real moments on plutonium, and their order, may be quite different, and in many such metals they vanish.", "DFT can miss strong correlation in the 5f bands of plutonium, so the real states at the Fermi level may be quite different.", "r²SCAN+rVV10 can give a metal moments that are too large, or that the real one lacks, and can choose the wrong order."], "caution": "The crystal's structure or ground state is in some doubt; see the notes after the results.", "structure": {"cell": {"a": 6.324}, "sites": [["Pu", "4a", 0, 0, 0], ["Sb", "4b", 0.5, 0.5, 0.5]], "relaxed_in": "r²SCAN+rVV10", "starting_structure": "a measured one from the Crystallography Open Database"}, "ground_state": {"method": "r²SCAN+rVV10", "program": "dft", "energy_above_hull_meV_per_atom": 0, "magnetic_order": "antiferromagnetic"}, "notes_on_the_results": {"notes": ["The calculation didn't finish.", "The remaining notes are on the crystal's structure and ground state.", "In its magnetic order, a distortion strains the crystal by up to 0.2%, which is averaged out in the structure that is given.", "Spin–orbit coupling takes the ground state's density of states at the Fermi level from 0.28 to 2.41 per eV per atom. So large a change may come from a sharp peak, and is then unreliable."]}, "run_times": {"this_calculation": ["The learned potential PET-OMat, relaxations of a supercell with a vacancy (47 atoms, 1 defect position): 50 s on 16 vCPUs (AMD EPYC).", "r²SCAN+rVV10 relaxation in a fixed cell, with its SCF unconverged (47 atoms, 12 k-points, spin-polarised): 51 min on 16 vCPUs (Intel Xeon).", "r²SCAN+rVV10 relaxation in a fixed cell, unfinished (47 atoms, 12 k-points, spin-polarised): 5.0 h on 32 vCPUs (Intel Xeon).", "r²SCAN+rVV10 single point, 2 runs (8 atoms, spin-polarised): 3.9 min (672 k-points) and 6.2 min (72 k-points) on 16 vCPUs (Intel Xeon).", "Together these used 177 vCPU-hours."]}}